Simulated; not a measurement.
{"formula": "PbFe12O19", "space_group": "P6_3/mmc", "property": "a calculation that gave no result", "of": "relaxed structure and ground state", "method": {"name": "rev-vdW-DF2", "program": "VASP 6.6.1", "in_general": "The crystal is relaxed with density functional theory in VASP, a plane-wave PAW code, using rev-vdW-DF2, a nonlocal van der Waals functional, with spin. DFT starts from a learned potential's guess (PET-MAD or PET-OMat) where that lies near the starting structure, and from the starting structure too where the guess goes far. A few collinear magnetic orders are tried wherever a moment survives, and the relaxation keeps the starting symmetry unless such an order lowers it. All this is at 0 K, for perfectly ordered crystals, without zero-point energy, spin–orbit coupling or a Hubbard U. VASP gives the energies, forces and stresses, and our own optimiser moves the atoms and the cell, with the stress corrected for the finite cutoff."}, "notes": ["Its times may leave out other runs that it had begun."], "structure": {"relaxed_in": null, "starting_structure": "a calculated one from the Materials Project", "before_relaxation": {"space_group": "P6_3/mmc", "cell": {"a": 5.966, "c": 23.222}, "sites": [["Pb", "2c", "1/3", "2/3", 0.25], ["Fe", "2a", 0, 0, 0], ["Fe", "2b", 0, 0, 0.25], ["Fe", "4f", "1/3", "2/3", 0.5269], ["Fe", "4f", "1/3", "2/3", 0.6909], ["Fe", "12k", 0.1678, 0.3356, 0.1085], ["O", "4e", 0, 0, 0.1522], ["O", "4f", "1/3", "2/3", 0.0562], ["O", "6h", 0.8174, 0.6348, 0.25], ["O", "12k", 0.1518, 0.3036, 0.5505], ["O", "12k", 0.4976, 0.9952, 0.1498]]}}, "notes_on_the_results": {"notes": ["It was stopped before it finished."]}, "run_times": {"this_calculation": ["The learned potential PET-OMat, first guess at the structure, which DFT may not use (64 atoms): 9 s on 4 vCPUs (Intel Xeon).", "VASP, rev-vdW-DF2 single point (64 atoms, 9 k-points, spin-polarised, light settings): 26 min on 32 vCPUs (AMD EPYC).", "The learned potential PET-OMat, finite-difference Hessian to precondition DFT's relaxation (64 atoms): 12 s on 4 vCPUs (Intel Xeon).", "VASP, rev-vdW-DF2 relaxation, unfinished (64 atoms, 50 k-points, spin-polarised): 10 h on 32 vCPUs (AMD EPYC).", "Together these used 334 vCPU-hours."]}}